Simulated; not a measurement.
{"step": "a step that breaks Si175–H291 and forms Si88–Si175 and O209–H291, which the search gave in place of Si–H–Si → Si–Si + H on a nearby anion, in a cell of charge +1", "site": "a vacancy of O", "place": "0.5 Å into the amorphous SiO₂ from interface 1, the upper (110) face of Si under SiO₂", "stack": "HfO₂/SiO₂ on Si(110)", "model": "The clean cell has 290 atoms and is 10.9 × 11.5 Å in the plane. It repeats 15 Å of Si, 5 Å of amorphous SiO₂, 10 Å of amorphous HfO₂ and 5 Å of amorphous SiO₂, with no vacuum. The cell is a periodic stack of 15 Å of Si(110), at its own r²SCAN lattice in the plane, and 10 Å of amorphous HfO₂, of about 8.9 g/cm³, with 5 Å of amorphous SiO₂ between them on each side. The channel's two faces have 20 Si–O and 4 Si–H bonds. The film has just enough oxygen to close every shell. The learned potentials NEP89 and PET-MAD melted the film and cooled it over about 160 ps, with restraints that kept the faces' chosen bonds, the layers and a small dipole, and kept it from crystallising. It was chosen from several such quenches for a clean gap and a weak field in the channel, in r²SCAN. r²SCAN made and undid 24 defects in it, to let it settle, and relaxed its atoms and its period. A real interface has many local structures, and this is only one model.", "method": "Plane-wave PAW DFT in our DFT code, with waves that fade out about a cutoff of 510 eV and end at 561, the one k-point (¼, ¼, ¼) and 0.01 eV of Gaussian smearing. A model of springs sketched routes for this step, with its possible partners and the sides from which they meet. PET-MAD and another learned potential followed those, and proposed 8 routes. The meta-GGA r²SCAN took a single point at each one's top, and relaxed the ends of each, with all atoms free in a fixed lattice. It ran a climbing-image nudged elastic band of five inner images on 2 of them, and the one with about the lowest top is given, with a preference for the named bonds and for low ends. The screened hybrid HSE06 then relaxed that route's ends and band again. The values in the double range-separated hybrid HISS are single points on HSE06's structures. A charge's periodic images are removed by this study's own solution of Komsa and Pasquarello's model for layered dielectrics. A band edge is the bulk's in the same functional, lined up by the potential in its layer. Every functional's start, top and end were solved with a search for lower electronic states. This is one step at one site of one model, and another mechanism can be lower. The energies have no vibrations, tunnelling or temperature.", "known_errors": "Against 10 measured activation energies of H₂'s reaction with dangling bonds and of the H's loss, with zero-point terms, HSE06 was 0.35 eV off on average (16% of their size). That missed our marks, but beat predicting no change between like cases. The others' mean misses were: HISS 0.36 eV (17%), r²SCAN 0.39 eV (18%). At the Si and Ge of a channel, its barriers counted from H₂ in the gas were on average 0.33 eV too low (21%), and its energies to free an H atom 0.48 eV too high (18%). Some of the measured barriers count from H₂ dissolved in the oxide, which could move that first error by 0.1 eV (6%) either way. Those are all in Si, SiGe, SiC or SiO₂, and no other material's, passivant's or step's energy was checked. In 162 cases drawn at random, a wider search from another seed found a top over 0.1 eV lower in r²SCAN for 11, by up to 1.05 eV (65% of its barrier). In 124 cases, VASP's r²SCAN barrier on the same structures differed by 0.01 eV on average (0.9%).", "notes": ["The path was begun for the named step, so a more direct one between these ends can be much lower.", "In HSE06 and r²SCAN the step between the relaxed ends differs from its name, as Si88–H291 is parted at both ends.", "In HSE06 and r²SCAN H291 starts on Si175 alone, and not midway in a bond.", "In HSE06 the path passes a well of at least 0.71 eV, so it is more than one step, and only one of its tops was climbed.", "In r²SCAN the path passes a well of at least 0.94 eV, so it is more than one step, and only one of its tops was climbed.", "In r²SCAN another route's end, with the products placed otherwise, lies 0.21 eV under this one's, so the barrier from there is that much higher."], "conventions": "The reaction energy is the end's less the start's. Each is this route's own local minimum, with the reactants or the products side by side, and their lowest form can lie well under it. Atoms keep their numbers in the clean stack, but for added ones and the site's own H, which follow those, and z runs across the layers. Each near atom is given in one periodic image, so a bond may cross the cell's edge. An IAO charge is an atom's charge in our DFT code's intrinsic atomic orbitals. This thin cell's gap is wider than the bulk's, so it can hold a carrier on atoms that it would leave in a thick layer.", "bonds_in_HSE06": {"broken": ["Si175–H291"], "formed": ["Si88–Si175", "O209–H291"]}, "barrier_eV": {"HSE06": 1.54, "HISS": 1.64, "r²SCAN": 1.55}, "reverse_barrier_eV": {"HSE06": 1.28, "HISS": 1.38, "r²SCAN": 1.12}, "reaction_energy_eV": {"HSE06": 0.26, "HISS": 0.26, "r²SCAN": 0.43}, "agreement_of_the_functionals": {"spread_of_the_barrier": "0.10 eV, or 6% of HSE06's barrier", "all_give_the_reaction_energy_one_sign": true}, "paths": {"HSE06": {"distance_along_it_angstrom": [0.0, 1.18, 2.42, 3.71, 5.17, 6.7, 8.17], "uncorrected_energy_eV": [0.0, 0.07, 0.31, 1.51, 0.32, 1.03, 0.2], "lengths_angstrom": {"Si88–Si175": [3.28, 3.08, 3.05, 2.66, 2.36, 2.42, 2.35], "Si88–H291": [2.67, 2.06, 1.73, 1.53, 1.6, 2.18, 2.98], "Si175–H291": [1.47, 1.52, 1.54, 1.85, 2.81, 2.14, 2.4], "O209–H291": [2.45, 2.43, 2.42, 2.01, 2.42, 1.0, 1.04]}}, "r²SCAN": {"distance_along_it_angstrom": [0.0, 1.31, 2.45, 3.66, 5.19, 6.7, 8.28], "uncorrected_energy_eV": [0.0, 0.1, 0.38, 1.51, 0.35, 1.28, 0.36], "lengths_angstrom": {"Si88–Si175": [3.3, 3.07, 3.06, 2.65, 2.36, 2.42, 2.35], "Si88–H291": [2.72, 2.0, 1.73, 1.53, 1.6, 2.07, 3.0], "Si175–H291": [1.47, 1.52, 1.54, 1.86, 2.87, 2.12, 2.41], "O209–H291": [2.46, 2.42, 2.41, 2.03, 2.5, 1.05, 1.05]}}}, "hydrogen's_vibrations_in_r²SCAN": {"moving_atoms_with_all_others_held": ["H291"], "harmonic_modes_per_cm": {"start": [766, 866, 2245], "top": ["650i", 574, 1983], "end": [1014, 1333, 2183]}, "zero_point_energy_to_add_eV": {"barrier": {"H": -0.082, "D": -0.058}, "reverse_barrier": {"H": -0.122, "D": -0.087}, "reaction_energy": {"H": 0.04, "D": 0.029}}}, "rates": {"about": "Estimates as (kT/h) exp(−barrier/kT), with any zero-point term above, and with no entropy or tunnelling. They are for atoms that already lie as at that end, so the supply of a reactant isn't in them. A barrier under 0.15 eV has none, nor has a path with no top between its ends, or an end that is held or that lies over a dip. The isotope ratio is from the harmonic partition functions of the modes above. An error of 0.1 eV is a factor of 18 at 125 °C, and of 6 at 400 °C.", "forward at 125 °C": {"log10_per_second": {"HSE06": -5.5, "HISS": -6.8, "r²SCAN": -5.7}, "spread_in_decades": 1.3, "rate_over_that_with_D_for_every_moving_H": 2.1}, "forward at 400 °C": {"log10_per_second": {"HSE06": 2.2, "HISS": 1.5, "r²SCAN": 2.2}, "spread_in_decades": 0.7, "rate_over_that_with_D_for_every_moving_H": 1.7}, "reverse at 125 °C": {"log10_per_second": {"HSE06": -1.7, "HISS": -3.0, "r²SCAN": 0.3}, "spread_in_decades": 3.3, "rate_over_that_with_D_for_every_moving_H": 2.7}, "reverse at 400 °C": {"log10_per_second": {"HSE06": 4.5, "HISS": 3.7, "r²SCAN": 5.7}, "spread_in_decades": 2.0, "rate_over_that_with_D_for_every_moving_H": 1.9}}, "electrons_in_HSE06": {"gap of Si, eV": 1.13, "start": {"iao_charges": {"H291": -0.18, "Si175": 1.56, "Si88": 0.16, "O209": -0.93}, "localised orbitals over the valence edge of Si": [{"eV": 0.6, "spin": "both", "filling": 0.0, "largest_shares": {"Si88": 0.37, "Si82": 0.06}}]}, "top": {"iao_charges": {"H291": 0.03, "Si175": 1.58, "Si88": -0.06, "O209": -0.93}, "localised orbitals over the valence edge of Si": [{"eV": 1.31, "spin": "both", "filling": 0.0, "largest_shares": {"H291": 0.08, "Si88": 0.07, "Si175": 0.07, "Si95": 0.07}}]}, "end": {"iao_charges": {"H291": 0.4, "Si175": 1.42, "Si88": -0.18, "O209": -0.78}}}, "ends_in_HSE06": {"start": [{"atom": "H291", "bonds_angstrom": {"Si175": 1.472}}, {"atom": "Si175", "bonds_angstrom": {"H291": 1.472, "O189": 1.586, "O167": 1.61, "O209": 1.637}, "bond_angles_degrees": [104.2, 107.3, 108.8, 109.8, 111.2, 115.6]}, {"atom": "Si88", "bonds_angstrom": {"Si73": 2.316, "Si93": 2.318, "Si95": 2.324}, "bond_angles_degrees": [116.3, 116.3, 122.6]}, {"atom": "O209", "bonds_angstrom": {"Si175": 1.637, "Si125": 1.64}, "bond_angles_degrees": [131.7]}], "end": [{"atom": "H291", "bonds_angstrom": {"O209": 1.041}}, {"atom": "Si175", "bonds_angstrom": {"O189": 1.58, "O167": 1.609, "O209": 1.752, "Si88": 2.349}, "bond_angles_degrees": [96.8, 100.9, 104.7, 104.9, 113.3, 132.0]}, {"atom": "Si88", "bonds_angstrom": {"Si73": 2.338, "Si175": 2.349, "Si93": 2.357, "Si95": 2.39}, "bond_angles_degrees": [102.3, 104.5, 106.6, 107.9, 116.9, 117.3]}, {"atom": "O209", "bonds_angstrom": {"H291": 1.041, "Si125": 1.716, "Si175": 1.752}, "bond_angles_degrees": [107.5, 116.1, 127.7]}]}, "near_atoms_in_HSE06_angstrom": {"start": {"H291": [1.56, 1.72, 0.03], "Si88": [-0.69, 0.98, -1.22], "Si175": [1.32, 1.15, 1.37], "O209": [0.53, -0.25, 1.07], "Si95": [-1.73, -1.08, -0.95], "O107": [-2.34, -1.31, 0.55], "O102": [0.54, -2.81, 0.5], "Si125": [0.69, -1.75, 1.71], "Si90": [-0.3, -2.91, -0.93], "O167": [2.65, 0.82, 2.22], "O189": [0.41, 2.1, 2.25], "Si73": [0.96, 1.09, -2.84], "Si93": [-1.89, 2.84, -0.53], "O105": [-2.87, 2.44, 0.72], "O272": [2.12, -1.8, 2.47], "O161": [-2.25, 1.06, 2.93], "Si212": [3.27, -0.68, 2.21], "O247": [-0.41, -1.98, 2.86], "O101": [3.68, -0.94, 0.68], "Si264": [-3.81, -1.39, 1.24], "Si84": [-3.14, -0.88, -2.84], "Si89": [3.91, -0.73, -0.94], "Si277": [-3.46, 1.52, 1.96], "O152": [-4.2, 0.18, 1.41], "Si228": [0.36, 2.86, 3.67], "Si76": [2.19, 3.09, -2.8], "O99": [3.15, 3.7, 0.45], "Si82": [-2.96, 2.91, -2.73], "Si87": [3.68, 3.27, -1.08], "O176": [-3.9, -2.12, 2.65]}, "top, those over 0.1 Å from the start": {"H291": [0.0, 0.0, 0.0], "Si88": [-0.31, 1.15, -0.97], "Si175": [0.88, 0.85, 1.39], "O209": [0.14, -0.48, 1.95], "Si95": [-1.63, -1.0, -0.92], "O107": [-2.26, -1.23, 0.58], "O102": [0.62, -2.7, 0.51], "Si125": [0.72, -2.01, 1.95], "O167": [2.45, 0.67, 1.64], "O189": [0.4, 2.14, 2.16], "Si73": [1.1, 1.09, -2.83], "O272": [2.24, -1.9, 2.44], "Si212": [3.26, -0.69, 2.07], "O247": [-0.16, -2.72, 3.05], "O101": [3.93, -1.1, 0.68], "Si84": [-3.04, -0.8, -2.81], "Si89": [4.05, -0.75, -0.95]}, "end, those over 0.1 Å from the start": {"H291": [-0.95, -0.69, 1.45], "Si88": [-0.27, 1.07, -0.87], "Si175": [0.83, 0.9, 1.2], "O209": [0.04, -0.57, 1.74], "Si95": [-1.56, -0.95, -0.92], "O107": [-2.14, -1.17, 0.69], "Si125": [0.73, -2.13, 1.89], "O167": [2.36, 0.59, 1.58], "Si73": [1.07, 1.11, -2.78], "Si93": [-1.8, 2.84, -0.58], "O105": [-2.77, 2.43, 0.71], "O272": [2.21, -1.9, 2.42], "Si212": [3.24, -0.7, 2.05], "O247": [-0.2, -2.69, 3.03], "O101": [3.97, -1.13, 0.7], "Si264": [-3.71, -1.36, 1.22], "Si84": [-3.03, -0.81, -2.77], "Si89": [4.07, -0.75, -0.93]}}, "other_routes_in_r²SCAN": ["Its top lies 0.01 eV over the given one's, and in it Si88–H291 doesn't change as named."], "run_times": ["r²SCAN relaxation in our DFT code (290 atoms): 198 s on 16 vCPUs (AMD EPYC).", "r²SCAN single point with a search for lower states in our DFT code, 4 runs (290 atoms): 184 to 430 s each on 32 vCPUs (AMD EPYC, Intel Xeon).", "sketches of the reaction's routes from a model of springs: 5 s on 2 vCPUs (AMD EPYC).", "searches for saddles and their ends with a learned potential, and not DFT (290 atoms): 51 s on one shared H100.", "r²SCAN single point in our DFT code, 8 runs (290 atoms): 89 to 168 s each on 16 vCPUs (AMD EPYC, AMD EPYC 9755, Intel Xeon).", "r²SCAN relaxation of a reaction's end in our DFT code, 14 runs (290 atoms): 187 to 1,227 s each on 16 vCPUs (AMD EPYC, AMD EPYC 9755, Intel Xeon, Intel Xeon 6975P-C).", "search of the reaction's routes with the learned potential PET-MAD (290 atoms): 850 s on 16 vCPUs (AMD EPYC).", "r²SCAN elastic band in our DFT code, 2 runs (290 atoms): 1,173 to 2,061 s each on 32 vCPUs (Intel Xeon).", "HSE06 relaxation in our DFT code (290 atoms): 464 s on 32 vCPUs (AMD EPYC).", "HSE06 single point with a search for lower states in our DFT code (290 atoms): 86 s on one H200.", "HSE06 relaxation of a reaction's end in our DFT code, 2 runs (290 atoms): 422 to 809 s each on 32 vCPUs (Intel Xeon).", "HSE06 elastic band in our DFT code (290 atoms): 177 s on one H100.", "HSE06 single point with a search for lower states in our DFT code, 3 runs (290 atoms): 71 to 73 s each on one H100.", "HISS single point with a search for lower states in our DFT code, 3 runs (290 atoms): 90 to 92 s each on one H100.", "HISS single point with a search for lower states in our DFT code (290 atoms): 100 s on one H200.", "r²SCAN displacements of hydrogen in our DFT code, 3 runs (290 atoms): 321 to 510 s each on 16 vCPUs (AMD EPYC)."]}